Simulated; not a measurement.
{"formula": "CsRb(N3)2", "space_group": "I422", "property": "refractive index and optical absorption", "method": {"name": "r²SCAN by independent particles, moved to HSE06's gap, without excitons, local fields, phonons or spin–orbit coupling", "program": "dft", "known_error": "In our tests on 54 crystals with direct gaps over 1.2 eV, it missed the refractive index measured below the gap by 3% on average, while Abbe numbers were about a quarter too high, and absorption near the edge was often only half the measured."}, "notes": ["Local fields, which are strong in a molecule or a molecular ion, would lower the index most along its bonds, and can halve the birefringence.", "Coordinates of k are in the reciprocal axes of the conventional cell.", "The remaining notes are on the crystal's structure and ground state.", "r²SCAN makes azides too stable beside N₂. So an azide can seem stable though the real one would release energy by giving off N₂.", "The gap in r²SCAN is typically 20 to 30% too narrow, by our tests."], "values": {"refractive_index_at_long_wavelengths": 1.72, "electronic_permittivity": 2.95, "refractive_index_at_589_nm": 1.75, "refractive_index_at_589_nm_by_polarisation": {"across c": 1.87, "along c": 1.49}, "birefringence_at_long_wavelengths": 0.342, "birefringence_at_589_nm": 0.378, "abbe_number": 28, "onset_of_direct_absorption_at_1_per_μm_eV": 5.73, "onset_above_band_gap_eV": 0.22, "onset_of_direct_absorption_at_10_per_μm_eV": 5.83, "direct_absorption_at_589_nm_per_μm": 0, "efficiency_of_an_ideal_solar_cell_0.5_μm_thick_by_direct_absorption_percent": 0.0}, "structure": {"cell": {"a": 6.459, "c": 7.816}, "sites": [["Cs", "2a", 0, 0, 0], ["Rb", "2b", 0, 0, 0.5], ["N", "4d", 0, 0.5, 0.25], ["N", "8j", 0.3711, 0.8711, 0.25]], "relaxed_in": "r²SCAN", "starting_structure": "a calculated one from the Open Quantum Materials Database"}, "ground_state": {"method": "r²SCAN", "program": "dft", "energy_above_hull_meV_per_atom": 7, "magnetic_order": "none"}, "notes_on_the_results": {"notes": ["Every transition is moved up by 0.81 eV, which makes the least direct gap 5.51 eV, as in HSE06. That is also its band gap.", "The transition across r²SCAN's least direct gap, at the zone-boundary point k = (0, 0, 1), is forbidden or nearly so: its Kane energy 2|p|²/m is under 0.01 eV. The first transition at that point whose mean Kane energy is 1 eV or more lies 0.26 eV higher.", "Some polarisation reaches 1 per μm at 5.72 eV, and at 6.00 eV all of them do, a spread of 0.28 eV. By axis, it is first reached at 5.72 eV across c and 6.00 eV along c.", "Up to 13 eV, the mean ε₂, smoothed by 0.1 eV, has peaks of 9.9 at 6.8 eV, 0.81 at 8.4 eV and 1.1 at 10.5 eV.", "The onsets share the error of HSE06's gap. In our tests on crystals other than halides to which it gave 4 to 6 eV, HSE06 missed 14 measured band gaps by 0.4 eV on average, nearly always too narrow, and 28 edges of absorption by as much, either way."]}, "run_times": {"this_property": ["HSE06 single point with band energies (8 atoms, 3×3×3 k-mesh, bands at 6 k-points): 9 s on 16 vCPUs (Intel Xeon).", "r²SCAN single point with independent-particle optics (8 atoms, 5×5×5 k-mesh, 56 bands, k·p interpolation between the k-points): 24 s on 4 vCPUs (Intel Xeon).", "r²SCAN single point with independent-particle optics (8 atoms, 5×5×5 k-mesh, 1 k-point for the optics, 19 empty bands): 9 s on 4 vCPUs (Intel Xeon).", "Together these used 4.6 vCPU-minutes."]}}